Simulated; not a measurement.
{"formula": "Cs2O", "space_group": "R-3m", "property": "point defect", "of": {"defect": "N on O's site"}, "method": {"name": "r²SCAN+rVV10 supercell at one k-point, searched from several starting structures in PBEsol, corrected for its size, and set against HSE06's band edges", "program": "VASP 6.6.1, with our DFT code for the band edges and the permittivity, our DFT code for the search for higher spins, and pydefect 0.10.1 for the correction", "known_error": "Twenty-four acceptors' levels were 0.26 eV from measured ones on average, and mostly too deep; formation energies were 0.5 eV off for Schottky and Frenkel pairs, nearly all in halides, and a like calculation of neutral oxygen vacancies was 0.8 eV off."}, "notes": ["Charges from +3 to −1 were calculated, in a supercell of 48 atoms whose images lie 11.5 Å apart. There, at one mean-value k-point, away from Γ, VASP relaxed 22 defect structures with PBEsol, and then, with r²SCAN+rVV10, the best at each charge that the defect held. A relaxation stops, often at its first step in the second functional, once it is predicted to gain under 4 meV more in the first or 8 meV in the second, and that gain is counted. One that runs out of steps may have up to 50 meV left. The size correction (after Kumagai and Oba) uses a static permittivity of 5.5 to 13.6 by axis.", "The remaining notes are on the crystal's structure and ground state.", "The gap in r²SCAN+rVV10 is typically 20 to 30% too narrow, by our tests."], "structure": {"cell": {"a": 4.132, "c": 19.421}, "sites": [["Cs", "6c", 0, 0, 0.2553], ["O", "3a", 0, 0, 0]], "relaxed_in": "r²SCAN+rVV10", "starting_structure": "a measured one from the Crystallography Open Database"}, "values": {"host_band_gap_eV": 2.26, "stable_charges": null, "transition_levels": [{"charges": "+3/+2", "above_valence_band_eV": null, "below_conduction_band_eV": null}, {"charges": "+2/0", "above_valence_band_eV": null, "below_conduction_band_eV": null}], "formation_energy_with_fermi_level_at_valence_band_top_eV": {"+3": null, "+2": null, "+1": null, "0": 2.57, "-1": 4.91}, "formation_energy_with_fermi_level_in_mid_gap_eV": null, "growth_for_these_energies": {"favours_the_defect": "most", "chemical_potentials_from_elements_at_0_K_eV": {"N": -1.03, "O": -3.41}, "in_equilibrium_with": ["N₂ gas at 1000 K and 1 bar", "solid Cs₁₁O₃ from the Materials Project"]}, "unpaired_electrons": {"+3": null, "+2": null, "0": 1}}, "ground_state": {"method": "r²SCAN+rVV10", "program": "our DFT code", "energy_above_hull_meV_per_atom": 0, "magnetic_order": "none"}, "notes_on_the_results": {"notes": ["Aligned by the mean electrostatic potential, HSE06's valence-band top lies 0.58 eV below r²SCAN+rVV10's, and its conduction-band bottom 0.12 eV above r²SCAN+rVV10's, whose gap is 1.57 eV with the supercell's settings. Unless it is said below, a deep level stays put while those edges move, so its depth changes by that edge's shift.", "No negative state was found to be stable in the gap (though the crossing (0/−1) lies only 0.07 eV inside the conduction band).", "At a charge of 0, with one unpaired electron and 87% of the atoms' spin on one N, it has 6 Cs at 2.74 to 3.01 Å, where O had 6 Cs at 2.83 Å. At a charge of +2, with one unpaired electron and 94% of the atoms' spin on one N and one O, it has 1 O at 1.36 Å and 4 Cs at 2.85 to 3.00 Å, where O had 6 Cs at 2.83 Å (of which 2 Cs are now 3.46 Å away), and lies 0.9 Å off the site, and one O atom has moved 1.9 Å towards the defect's site. At a charge of +3, with two unpaired electrons and 96% of the atoms' spin on one N and one O, it has 1 O at 1.27 Å and 2 Cs at 2.98 Å, where O had 6 Cs at 2.83 Å (of which 4 Cs are now 3.17 to 3.69 Å away), and lies 1.1 Å off the site, and one O atom has moved 1.8 Å towards the defect's site.", "Where a closed shell's last filled and first empty orbitals lay close in energy and were at least partly localised, our DFT code relaxed it in r²SCAN+rVV10 both without spin and as a triplet. For the charge of +3, where they lay 0.09 eV apart, the triplet was then relaxed in VASP too, and there it lies 0.97 eV lower than the closed shell, and so takes its place. No state with opposed spins and no net moment was sought.", "N₂ and O₂ are taken as no richer than at 1000 K and 1 bar, and all else is at 0 K. With the Fermi level near enough to the valence-band top its energy is below zero, so it would form until it had pushed the Fermi level back.", "The size correction reaches 1.6 eV, so the energy at a charge of +3 is less sure. Each charge's spin was chosen at a k-point that splits degenerate levels, and in PBEsol unless another came close there or a triplet was run as above, so a higher one may be the true one. Only the nearest neighbours are listed, so longer bonds may be left out.", "With two or more holes, this defect may have a lower structure than the search found, since the atoms around it can then bond or move in more ways than were tried. So the values that this is likeliest to change aren't given, and the others are for the structures that were found."]}, "run_times": {"this_property": ["Our DFT code, r²SCAN single point, 2 runs (3 atoms): 4 s (108 k-points) and 6 s (500 k-points) on 4 vCPUs (AMD EPYC).", "Our DFT code, r²SCAN single point with band energies, 3 runs (3 atoms, 108 k-points): from 4 s (bands at 11 k-points) to 5 s (bands at 19 k-points) on 4 vCPUs (AMD EPYC), summing to 14 s.", "Our DFT code, HSE06 single point with band energies (3 atoms, 108 k-points, bands at 1 k-point): 6 s on 16 vCPUs (AMD EPYC).", "Our DFT code, r²SCAN single point with band energies (3 atoms, 196 k-points, bands at 4 k-points): 3 s on 4 vCPUs (AMD EPYC 9R45).", "Our DFT code, r²SCAN DFPT Γ-point phonons, permittivity and Born charges with their ground state (3 atoms, 196 k-points, further k-points of its own for the field's response): 29 s on 4 vCPUs (Intel Xeon Platinum 8488C).", "pydefect, finite-size charge corrections, 26 runs: 1 to 3 s each on 4 vCPUs, summing to 55 s.", "Our DFT code, r²SCAN+rVV10 relaxation of a supercell's atoms, to compare its spins, 2 runs (48 atoms, 1 k-point): 1.7 min (2 steps) and 3.8 min (spin-polarised, 3 steps) on 4 vCPUs (Intel Xeon).", "Its runs, timed or not, include those on the perfect crystal, and any on an element, but not those behind its hull of competing phases."]}}